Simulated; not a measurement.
{"material": "amorphous Ge₂₁S₄₄Te₃₅", "nominal_atomic_percent": {"Ge": 21.0, "S": 44.0, "Te": 35.0}, "how_its_cells_were_made": "A learned potential (a NEP) cooled 6 melts of about 100 atoms (starting temperature 1200 K) at 0.7 K/ps, under 0.3 GPa, and another, PET-MAD, annealed them. VASP, in r²SCAN+rVV10 without spin, then relaxed each glass's atoms and volume at 0 K. The melts were cooled under a load, which was chosen to bring six trial glasses near their measured densities. So fast a quench leaves more disorder than a real glass has, and the composition may really crystallise or unmix.", "caution": "Some of these results are doubtful; see the notes after them.", "cell": "Number 1 of 6. One cell's values scatter about the glass's.", "atoms_in_the_cell": {"Ge": 21, "S": 44, "Te": 35}, "structure": {"method": "A learned potential's quench, last relaxed in r²SCAN+rVV10 by our DFT code.", "cubic_cell_side_angstrom": 14.509, "positions_angstrom": {"Ge": [[10.0, 7.59, 3.49], [10.48, 0.71, 7.0], [13.47, 9.95, 7.62], [11.53, 4.92, 1.99], [10.75, 12.14, 13.51], [13.91, 1.11, 7.81], [12.25, 9.89, 4.42], [7.87, 13.13, 8.4], [9.26, 11.46, 10.41], [3.45, 10.4, 10.47], [1.4, 7.63, 6.63], [7.92, 12.52, 1.42], [13.6, 7.49, 13.1], [4.38, 12.04, 8.19], [10.69, 0.1, 1.28], [13.04, 6.58, 4.56], [10.19, 2.19, 3.82], [12.8, 12.93, 6.05], [7.56, 1.42, 1.67], [10.9, 4.93, 13.05], [0.67, 8.19, 10.0]], "S": [[8.39, 0.73, 7.8], [13.36, 4.76, 3.31], [6.31, 14.11, 1.39], [13.34, 11.81, 4.19], [11.12, 12.29, 11.3], [4.2, 9.8, 8.43], [9.26, 1.41, 0.23], [8.76, 5.05, 13.7], [2.08, 7.07, 8.7], [9.65, 4.09, 2.83], [4.01, 12.55, 10.35], [6.11, 12.86, 7.05], [9.47, 11.6, 8.2], [10.92, 6.51, 5.19], [8.22, 1.15, 3.82], [13.1, 8.54, 9.3], [14.1, 0.19, 5.79], [14.31, 3.27, 7.4], [3.92, 9.38, 12.37], [8.52, 12.34, 13.72], [13.69, 8.43, 3.51], [1.2, 10.31, 10.51], [11.64, 9.48, 6.49], [6.45, 3.26, 1.16], [9.85, 12.9, 2.44], [14.14, 6.27, 6.47], [14.37, 6.63, 0.51], [11.91, 1.19, 2.79], [11.55, 10.26, 14.41], [12.02, 13.88, 14.19], [13.31, 12.12, 8.09], [12.21, 3.98, 0.1], [10.84, 6.98, 1.52], [7.51, 12.87, 10.58], [10.66, 13.44, 5.7], [7.85, 7.14, 3.8], [0.66, 6.75, 11.67], [11.88, 0.72, 8.73], [10.26, 9.81, 3.42], [2.6, 12.87, 7.14], [9.13, 9.31, 11.03], [10.83, 2.62, 5.91], [11.5, 7.02, 12.5], [0.92, 9.8, 6.6]], "Te": [[4.99, 9.16, 5.09], [2.56, 10.79, 3.59], [6.0, 10.45, 13.1], [3.26, 3.77, 10.44], [1.19, 1.24, 14.22], [7.45, 8.21, 5.99], [0.75, 2.55, 11.09], [7.17, 8.67, 9.69], [11.83, 4.86, 9.1], [1.14, 11.92, 0.82], [3.56, 6.03, 14.39], [4.9, 1.68, 10.17], [2.16, 2.84, 4.0], [9.65, 6.55, 8.91], [8.18, 4.28, 8.09], [7.8, 4.55, 11.41], [5.9, 6.41, 11.05], [5.4, 0.64, 12.78], [2.13, 3.07, 6.82], [3.17, 13.23, 4.82], [11.16, 3.16, 11.16], [5.75, 6.98, 1.2], [7.43, 8.2, 13.9], [0.99, 13.33, 12.89], [3.26, 6.94, 4.98], [4.33, 2.31, 0.08], [4.27, 11.0, 1.32], [6.1, 4.36, 4.52], [4.71, 1.98, 4.47], [6.79, 10.57, 2.63], [5.7, 4.96, 7.2], [1.8, 8.05, 0.74], [1.47, 14.36, 2.21], [1.05, 0.27, 9.64], [13.56, 10.1, 13.03]]}}, "density": {"method": "The volume that VASP's r²SCAN+rVV10 gave after the learned potential's quench.", "known_error": "It was about 4% under the measured density in 32 chalcogenide glasses and films.", "g_per_cm3": 4.02}, "thermal_conductivity": {"method": "Calculated by the harmonic theory of Allen and Feldman, in r²SCAN+rVV10 without spin, by our plane-wave PAW DFT code. That relaxed the cell's atoms again at its volume, to 0.003 eV/Å, and found its force constants by perturbation theory, at 300 eV and Γ. They were interpolated to 4×4×4 wavevectors, with the long-ranged forces of the Born charges. A mode's diffusivity sums its couplings to the others by the heat flux, and we gave that sum's delta function a Gaussian's standard deviation of 0.47 meV, which is four spacings of the lower half of the modes. The modes have Bose–Einstein statistics, and the structure is frozen at every temperature. Anharmonicity, the long free paths of sound waves, any electrons' heat and a film's interfaces are left out.", "known_error": "It usually reads low, and it failed its check on changes. For about 35 chalcogenide glasses and films at room temperature, it gave a median of about 0.75 of the measured value, and 0.6 to 1.15 for eight in ten. Most bulk selenides read about 0.7, as did Ge₂Sb₂Te₅, the best-measured film, while one laboratory's films and two Te-rich glasses mostly read high. It followed the changes among bulk Ge–Ga–Se glasses, but among like tellurides it did worse than assuming none. Other temperatures are unchecked, and many such glasses soften or crystallise below 600 K.", "at_300_k_w_per_m_k": 0.146, "along_x_y_and_z_at_300_k_w_per_m_k": [0.137, 0.137, 0.165], "by_temperature_w_per_m_k": {"100 K": 0.124, "150 K": 0.135, "200 K": 0.141, "250 K": 0.144, "300 K": 0.146, "400 K": 0.149, "500 K": 0.15, "600 K": 0.15}}, "dielectric_response": {"method": "Perturbation theory in r²SCAN+rVV10 by our DFT code, on one shifted k-point, with the ions' part from the harmonic modes at Γ. One soft mode can dominate that part in a cell.", "known_error": "These weren't checked against measurements, and defect levels in a quenched cell's gap can inflate them. In 99 chalcogenide cells the electronic constant was a median 6% above that of a method in VASP, and the static one 9%. In this cell, the program warned that the k-points may be too few for this response.", "electronic_dielectric_constant": 7.94, "static_dielectric_constant": 11.7, "mean_born_charges_e": {"Ge": 2.83, "S": -1.53, "Te": 0.23}}, "notes_on_the_results": {"caution": ["Some or all of this glass's cells have partly unmixed, into domains about as wide as a cell. So the values can depend on the cell's size, and needn't be a uniform glass's. "]}, "run_times": ["r²SCAN+rVV10 relaxation, perturbation theory with a field and Allen–Feldman sums in our DFT code (100 atoms): 1,125 s on 16 vCPUs (AMD EPYC)."]}